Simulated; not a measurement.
{"formula": "SrSn2S3", "space_group": "P2_1/c", "property": "electric field gradients and quadrupole couplings", "method": {"name": "r²SCAN+rVV10", "program": "dft", "known_error": "In our tests on 74 crystals, 83 quadrupole couplings of various elements lay typically 10% from the measured ones, and within 25% four times in five, though small ones can be far off."}, "notes": ["The gradients are for atoms at rest. Vzz is the tensor's principal value of largest size. A coupling is the size of eQVzz/h, for the isotope's tabulated quadrupole moment Q (Stone, IAEA, INDC(NDS)-0833, 2021). A site's number counts its element's sites in the structure's order.", "Spin–orbit coupling is left out, which can move the gradients at and beside Sn. In our tests it moved some heavy elements' by next to nothing, and Bi's in Bi₂Se₃ by over half.", "The remaining notes are on the crystal's structure and ground state.", "The gap in r²SCAN+rVV10 is typically 20 to 30% too narrow, by our tests."], "caution": "Some of these results are doubtful; see the notes after them.", "structure": {"cell": {"a": 6.055, "b": 12.455, "c": 8.279, "beta": 84.02}, "sites": [["Sr", "4e", 0.2567, 0.0856, 0.3815], ["Sn", "4e", 0.2504, 0.7624, 0.8907], ["Sn", "4e", 0.2566, 0.084, 0.8879], ["S", "4e", 0.2436, 0.5757, 0.1576], ["S", "4e", 0.3255, 0.2417, 0.6437], ["S", "4e", 0.3164, 0.5867, 0.6318]], "relaxed_in": "r²SCAN+rVV10", "starting_structure": "a calculated one from the Alexandria database"}, "values": {"sites": {"Sr": {"Vzz_1e21_V_per_m2": 2.17, "asymmetry": 0.6, "isotope": "87Sr", "quadrupole_coupling_size_MHz": 16.0, "highest_NQR_line_MHz": 2.59}, "Sn1": {"Vzz_1e21_V_per_m2": -18.0, "asymmetry": 0.11}, "Sn2": {"Vzz_1e21_V_per_m2": -15.9, "asymmetry": 0.1}, "S1": {"Vzz_1e21_V_per_m2": -6.25, "asymmetry": 0.29, "Vzz_axis": "towards a neighbouring Sr", "isotope": "33S", "quadrupole_coupling_size_MHz": 10.5, "highest_NQR_line_MHz": 5.31}, "S2": {"Vzz_1e21_V_per_m2": -6.57, "asymmetry": 0.82, "Vzz_axis": "at 87° to its shortest bond (to Sn)", "isotope": "33S", "quadrupole_coupling_size_MHz": 11.0, "highest_NQR_line_MHz": 6.1}, "S3": {"Vzz_1e21_V_per_m2": 3.18, "asymmetry": 0.52, "Vzz_axis": "at 20° to its shortest bond (to Sn)", "isotope": "33S", "quadrupole_coupling_size_MHz": 5.34, "highest_NQR_line_MHz": 2.79}}}, "ground_state": {"method": "r²SCAN+rVV10", "program": "dft", "energy_above_hull_meV_per_atom": 52, "magnetic_order": "none"}, "notes_on_the_results": {"notes": ["By Löwdin's projections, S1's p orbital along the axis of Vzz holds 1.70 electrons, and the two across it 1.52 each on average; S2's p orbital along the axis of Vzz holds 1.70 electrons, and the two across it 1.50 each on average; S3's p orbital along the axis of Vzz holds 1.48 electrons, and the two across it 1.60 each on average. These counts move charge from anions to cations, so they compare only between sites with like neighbours, and to about 0.03 electron. In our tests such counts followed large changes of a gradient, but not always those of about 10%.", "Where the asymmetry is near 1, Vzz's sign and axis say little."]}, "run_times": {"this_property": ["r²SCAN+rVV10 single point with electric field gradients (24 atoms, 72 k-points): 16 s on 16 vCPUs (AMD EPYC).", "r²SCAN+rVV10 single point (24 atoms, 72 k-points): 31 s on 16 vCPUs (AMD EPYC).", "Together these used 13 vCPU-minutes."]}}